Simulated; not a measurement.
{"formula": "Mn2Te3Se", "space_group": "Pm", "property": "orbital make-up of the electronic states", "method": {"name": "r²SCAN+rVV10, with Löwdin's projections of the states", "program": "our DFT code", "known_error": "In our tests on 61 crystals, our DFT code and VASP agreed within 0.05 eV on a centre and 1 point on a share nine times in ten, but another choice of orbitals often changes a share by 10 to 60% of itself, and typically moves a centre by 0.1 eV, or by 0.3 for an early metal's d and 0.7 for a metal's p."}, "notes": ["Our DFT code projects the states on free atoms' orbitals, made orthogonal by Löwdin's method, and our own script averages over energy, so counts and shares are approximate.", "A shell's centre is the mean energy of the middle 80% of its filled states, over all its element's atoms, and its marks are the means around their 10% and 90% points. Its count includes its share of the bonds, so a formally empty shell has one too.", "Energies are from the Fermi level, and states are counted down to −12 eV, or −17 for Te 5s, Te 5p and Se 4p. A shell may have gaps between its marks, so its centre is a mean and needn't be a level. Weight in a distant band can pull a mark far out, and the centre too.", "Densities of states are of both spins, and are converged to about 5%, except beside narrow peaks and in dips. Those at the Fermi level are averaged over about 0.1 eV, so beside a steep edge they take in its tail.", "The rest of the states lies in shells that aren't named, such as most elements' outer s, or in no orbital, as between the atoms. Most metals' empty p shells aren't projected on, so their neighbours' counts and shares take in part of that weight.", "These states are calculated without spin–orbit coupling, which would split Se 4p and Te 5p.", "The remaining notes are on the crystal's structure and ground state.", "Without a U, r²SCAN+rVV10 can turn an insulating sulfide or selenide with moments into a metal, as r²SCAN did GaV₄S₈ in our tests, though most such metals had no gap in HSE06 either.", "r²SCAN+rVV10 can give a metal moments that are too large, or that the real one lacks, and can choose the wrong order.", "r²SCAN's large moments on Mn made several metals' volumes over 5% too large in our tests."], "values": {"filled_shells": {"Mn 3d": {"electrons_per_atom": 5.5, "centre_eV": -3.42, "lower_mark_eV": -4.7, "upper_mark_eV": -1.8}, "Te 5s": {"electrons_per_atom": 1.9, "centre_eV": -11.35, "lower_mark_eV": -12.3, "upper_mark_eV": -8.0}, "Te 5p": {"electrons_per_atom": 4.4, "centre_eV": -2.95, "lower_mark_eV": -5.1, "upper_mark_eV": -0.9}, "Se 4p": {"electrons_per_atom": 4.6, "centre_eV": -3.19, "lower_mark_eV": -5.1, "upper_mark_eV": -1.1}}, "states_at_the_fermi_level_per_eV_per_atom": 0.41, "mean_states_per_eV_per_atom_in_ranges_from_the_fermi_level": {"−1.5 to 0 eV": 0.49, "−0.3 to 0 eV": 0.4, "0 to 0.3 eV": 0.38, "0 to 1.5 eV": 0.64}, "shares_at_the_fermi_level_percent": {"Te 5p": 58, "Mn 3d": 18, "Se 4p": 18, "Te 5s": 1, "the rest": 4}, "states_at_the_fermi_level_per_eV_per_atom_of_its_element": {"Mn 3d": 0.22, "Te 5s": 0.012, "Te 5p": 0.47, "Se 4p": 0.43}}, "structure": {"cell": {"a": 5.896, "b": 3.817, "c": 6.643, "beta": 90.22}, "sites": [["Mn", "1a", 0, 0, 0], ["Mn", "1b", 0.0097, 0.5, 0.5256], ["Te", "1a", 0.2847, 0, 0.6792], ["Te", "1a", 0.7523, 0, 0.3467], ["Te", "1b", 0.2562, 0.5, 0.1822], ["Se", "1b", 0.7836, 0.5, 0.8429]], "relaxed_in": "r²SCAN+rVV10", "starting_structure": "a calculated one from the Open Quantum Materials Database"}, "ground_state": {"method": "r²SCAN+rVV10", "program": "our DFT code", "energy_above_hull_meV_per_atom": 42, "magnetic_order": "ferromagnetic"}, "notes_on_the_results": {"notes": ["Within 1.5 eV of the Fermi level the density of states, per eV and atom and averaged over about 0.1 eV, is highest (1.24) at +1.30 eV. Within 1.5 eV of the Fermi level it is lowest (0.33) at +0.60 eV."]}, "run_times": {"this_property": ["Our DFT code, r²SCAN+rVV10 single point with density of states (6 atoms, 324 k-points, 1,870-point k-mesh for the density of states, spin-polarised): 97 s on 16 vCPUs (AMD EPYC)."]}}